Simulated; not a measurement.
{"step": "CH3CH2I* → CH2CH2I* + H*", "covered_by": "I*, 5 in the cell, or 5.0 a nm²", "face": "Rh(111)", "about": "Part of a network of reactions for the thermal atomic layer deposition of Rh on itself. The slab was cut from the crystal at rev-vdW-DF2's lattice (a = 3.811 Å), and is 6.6 Å thick, with its lowest 50% of atoms held. In rev-vdW-DF2's tests of this slab with Cl, CO and an adatom, a finer k-mesh than the energies' moved an energy of adsorption by up to 0.01 eV (0.6%), a wider cell (where the site was the same) by 0.04 eV (2.1%), and more held layers by 0.06 eV (3.0%), where the percentages are of those energies' mean size. The clean slab has no moment in rev-vdW-DF2, but r²SCAN+rVV10 has a magnetic state that is 3 meV an atom lower, which isn't used.", "method": "Plane-wave PAW DFT in our DFT code. rev-vdW-DF2 made the structures and vibrations, from starts that learned potentials proposed, and r²SCAN+rVV10, optB88-vdW and RPBE are single points on those structures. optB88-vdW is close kin to rev-vdW-DF2, so their agreement shows little. RPBE has no dispersion, so it binds large fragments too weakly, to the slab and to each other. A star marks what is adsorbed. Energies are electronic, with no zero-point energy unless they say so. PET-MAD ran with D3 dispersion. The slab is Rh64, with its lowest 32 atoms held, in a cell of 1.01 nm² by 25 Å, with a dipole correction. Its k-mesh is 2×2 shifted for structures and 3×3 shifted for energies, which are extrapolated from a Gaussian smearing of 0.2 eV. Each energy had a search for lower electronic states. rev-vdW-DF2's also tested for a magnet, and the other methods have spin only where it found one. In a bond or a structure the slab's atoms are marked (s) and the layer's (l), and z is from the slab's highest atom under the layer alone. Atoms count as bonded within 1.22 times the sum of their covalent radii plus 0.1 Å, and hollows of different stacking aren't told apart. Wavenumbers are with the slab held still, so by the reduced mass the stretch of a bond to one of its atoms is too low, by up to about half where that atom is much the lighter. The layer is held still too, so the stretch of a heavy atom's bond to one of its light atoms can be several times too low. The layer's copies are spectators, and whatever the equation names is added to them. Every structure has that same count, which stay whole on the slab but are arranged anew, and its energy is taken against the layer alone, as its own search arranged it, which needn't be the lowest way. What is added can squeeze the spectators into the rest of a small cell, which can cost more than on a wide face at this coverage. Only a metal atom that is added, bare or in a complex, may bond to spectators, and not if one of its ligands is their like. Any other bond to one counts as another species, and so as another step. Whether such a layer would form, or last at a process's temperature, isn't tested here. Each reactant and product is at its lowest found, in a cell of its own with the whole layer.", "the_layer_alone_in_rev-vdW-DF2": {"copies_by_their_bonds": {"I to 3 Rh": 4, "I to 2 Rh": 1}}, "search": "The learned potential PET-MAD began 18 scans and 40 guesses with the bonds half made, tried tops in 112 further arrangements of the spectators, and refined the lowest. DFT tried 3 of its lowest paths, and a lower one may exist. Moves between sites, of the spectators too, are taken to be faster than the step.", "known_errors": ["Against 15 barriers of small molecules on Ru, Rh, Ir and NiAl, derived from measurements (three are those of functionals that match molecular beams, one of them RPBE), the mean absolute error was 0.41 eV (46% of the mean size) in rev-vdW-DF2, 0.50 (55%) in r²SCAN+rVV10, 0.35 (39%) in optB88-vdW and 0.16 (18%) in RPBE. On average rev-vdW-DF2 put the 7 from the gas 0.56 eV (77%) too low, the 5 splittings on the surface 0.29 eV (31%) too low and the 3 recombinations 0.28 eV (22%) too high. In rev-vdW-DF2, 29 differences between them of over 0.2 eV (0.87 on average) were 58% off, and 86% had the right sign. So rev-vdW-DF2 missed our pass mark (0.2 eV and 25%, with differences under 50% off and 85% right in sign). RPBE met it. Trends between faces are barely tested. No measured case had a halogen, a precursor or a large ligand, or was on Mo or a silicide.", "That check is of clean faces. Among spectators only two values were checked, water's binding among O on Ru and CO's barrier to burning among O on Rh (with 0.44 of a layer, against the measured 0.5), and the mean absolute error was 0.18 eV (20% of the mean size) in rev-vdW-DF2, 0.33 (37%) in r²SCAN+rVV10, 0.18 (21%) in optB88-vdW and 0.27 (30%) in RPBE. These are too few for a pass.", "A lower arrangement may exist. A fragment that is no step's reactant has seldom had such a start.", "Of 161 random states and tops on covered faces, a search twice as long from another seed found one lower by over 0.1 eV for 29 (18%), by 1.12 eV at most, and only a higher one for 25. It found one for 1 of the 2 that had none.", "In 14 random cases with no spin in the narrower cells, VASP's r²SCAN+rVV10 gave the saddles' heights over their two ends within 0.008 eV of this program's on average (1.0% of their mean size), and 0.04 eV at worst."], "outcome": "The top is a saddle that was converged on DFT's forces, with a negative curvature along its mode. DFT relaxations from its two sides gave the structures before and after it. Those could stop at 0.05 eV/Å, so either may be a shelf and no true minimum.", "top_above_the_reactants_eV": {"covered": {"rev-vdW-DF2": 1.1, "r²SCAN+rVV10": 1.11, "optB88-vdW": 1.22, "RPBE": 1.69, "range": "0.59 eV, 46% of their mean size (0.12 eV without RPBE)"}, "clean": {"rev-vdW-DF2": 0.19, "r²SCAN+rVV10": 0.21, "optB88-vdW": 0.2, "RPBE": 0.26}}, "top_above_the_free_molecule_eV": {"covered": {"rev-vdW-DF2": 0.54, "r²SCAN+rVV10": 0.38, "optB88-vdW": 0.6, "RPBE": 2.24, "range": "1.86 eV, 198% of their mean size (0.22 eV without RPBE)", "signs": "agree"}, "clean": {"rev-vdW-DF2": -1.15, "r²SCAN+rVV10": -1.36, "optB88-vdW": -1.12, "RPBE": -0.06}}, "top_above_the_products_eV": {"covered": {"rev-vdW-DF2": 0.49, "r²SCAN+rVV10": 0.53, "optB88-vdW": 0.51, "RPBE": 0.45, "range": "0.08 eV, 16% of their mean size (0.04 eV without RPBE)"}}, "reaction_energy_eV": {"covered": {"rev-vdW-DF2": 0.61, "r²SCAN+rVV10": 0.58, "optB88-vdW": 0.71, "RPBE": 1.23, "range": "0.65 eV, 83% of their mean size (0.13 eV without RPBE)", "signs": "agree"}}, "rise_of_the_top_from_the_clean_face_eV": {"rev-vdW-DF2": 1.69, "r²SCAN+rVV10": 1.74, "optB88-vdW": 1.72, "RPBE": 2.3, "range": "0.61 eV, 33% of their mean size (0.05 eV without RPBE)", "signs": "agree"}, "rates": {"about": "By transition-state theory, at kT/h over the highest in free energy of the top and the two sides, with no tunnelling, diffusion or count of equivalent paths. Where two fragments meet, a constant is per site, and is to be multiplied by both coverages. The adsorbate's atoms vibrate harmonically on a rigid slab, with imaginary modes and those under 50 cm⁻¹ raised to that, which understates the entropy of what is loosely bound. They leave out the layer's own vibrations and the entropy of its arrangements.", "°C": [200, 300, 400], "forward": {"rev-vdW-DF2_zero_point_change_to_the_top_eV": -0.17, "rev-vdW-DF2_prefactor_over_the_top_at_300_°C_per_s": "8.3e+11", "log10_rate_constant_per_s": {"rev-vdW-DF2": [1.9, 3.7, 5.0], "r²SCAN+rVV10": [1.9, 3.7, 5.0], "optB88-vdW": [0.7, 2.7, 4.1], "RPBE": [-4.3, -1.4, 0.6], "range": [6.2, 5.1, 4.4], "range_without_RPBE": [1.2, 1.0, 0.9]}}, "backward": {"rev-vdW-DF2_zero_point_change_to_the_top_eV": -0.03, "rev-vdW-DF2_prefactor_over_the_top_at_300_°C_per_s": "1.1e+13", "log10_rate_constant_per_s": {"rev-vdW-DF2": [8.1, 9.0, 9.6], "r²SCAN+rVV10": [7.6, 8.6, 9.3], "optB88-vdW": [7.9, 8.8, 9.5], "RPBE": [8.5, 9.3, 9.9], "range": [0.9, 0.7, 0.6], "range_without_RPBE": [0.5, 0.4, 0.3]}}, "from_the_gas": {"about": "Of an ideal gas that is trapped at every collision, and then either leaves or takes this step, on 15 sites a nm². It assumes a free way to where the path begins, which may be a ready hole in the layer, so the real chance may be orders of magnitude lower.", "collisions_per_site_and_s_at_10_Pa": [6500.0, 5900.0, 5400.0], "log10_chance_per_collision_if_the_way_in_is_free": {"rev-vdW-DF2": [-9.4, -8.5, -7.8], "r²SCAN+rVV10": [-7.6, -7.0, -6.5], "optB88-vdW": [-10.0, -8.9, -8.2], "RPBE": [-27.5, -23.4, -20.5], "range": [19.9, 16.4, 14.0], "range_without_RPBE": [2.4, 1.9, 1.7]}}}, "in_rev-vdW-DF2": {"apart": {"CH3CH2I*": "I to 1 Rh", "CH2CH2I*": "C to 1 Rh; I to 1 Rh", "H*": "H to 3 Rh"}, "along_the_path": {"before": {"eV_against_the_top_on_the_structures_mesh": -0.86, "parting_C1–H2_Å": 1.1, "bonded": "I to 1 Rh"}, "top": {"eV_against_the_top_on_the_structures_mesh": 0.0, "parting_C1–H2_Å": 1.57, "bonded": "C to 1 Rh; H to 2 Rh; I to 1 Rh"}, "after": {"eV_against_the_top_on_the_structures_mesh": -0.32, "parting_C1–H2_Å": 2.23, "bonded": "C to 1 Rh; H to 3 Rh; I to 1 Rh"}}, "at_the_top": {"bonds_to_the_slab_Å": {"C1–Rh(s)": [2.28], "H2–Rh(s)": [1.68, 1.95], "I8–Rh(s)": [2.65]}, "own_bonds_Å": {"C1–H3": 1.09, "C1–H4": 1.1, "C1–C5": 1.5, "C5–H6": 1.1, "C5–H7": 1.1, "C5–I8": 2.23}, "bader_charge_e": 0.06, "bader_charges_e": {"C1": -0.14, "H2": 0.01, "H3": 0.04, "H4": 0.04, "C5": -0.13, "H6": 0.04, "H7": 0.04, "I8": 0.15}, "work_function_eV": {"the_layer_alone": 4.5, "with_it": 4.16}, "wavenumbers_cm-1": "841i 52 70 97 138 225 283 321 385 487 711 802 965 1008 1058 1116 1195 1378 1401 1589 2964 2976 3028 3052", "to_the_nearest_spectators_Å": ["H3–I(l) 2.71", "H4–I(l) 2.84", "I8–I(l) 3.80"], "structure_Å": "C1 0.00 0.00 2.37; H2 -0.63 0.91 1.26; H3 0.55 -0.95 2.37; H4 0.71 0.80 2.62; C5 -1.12 0.02 3.37; H6 -1.41 1.02 3.68; H7 -0.92 -0.62 4.24; I8 -3.04 -0.83 2.62; Rh(s) -0.20 -0.24 0.11; Rh(s) -1.58 2.11 0.05; Rh(s) -2.93 -0.27 0.03; I(l) -0.21 -3.55 2.17; I(l) 1.89 3.37 2.36; I(l) -5.89 -3.30 2.17"}}, "notes": ["In RPBE the reactant lies above the free molecule at this structure, so barriers and rates from that state mean little there."], "doubts": ["Some of these results are doubtful; see the notes after them."], "notes_on_the_results": {"doubts": ["In rev-vdW-DF2 3 of 5 starts of CH2CH2I* didn't stay as they were. The lowest of those became C2H4* + I*, 0.77 eV below the given state, which may be short-lived."]}, "run_times": ["a search for a fragment's layers with the learned potential PET-MAD (74 atoms): 710 s on 16 vCPUs (AMD EPYC).", "anneals by molecular dynamics, and relaxations with a learned potential, and not DFT (69 atoms): 116 s on one shared H100.", "relaxations with a learned potential, and not DFT (69 atoms): 1 s on one shared H100.", "rev-vdW-DF2 relaxation of a slab in our DFT code, 4 runs (69 atoms): 35 to 79 s each on 16 vCPUs (AMD EPYC).", "rev-vdW-DF2 single point on a slab in our DFT code, with a search for lower electronic states, 4 runs (69 to 77 atoms): 20 to 1,493 s each on 16 vCPUs (AMD EPYC, Intel Xeon).", "a search for a fragment's poses with the learned potential PET-MAD (72 atoms): 374 s on 16 vCPUs (AMD EPYC).", "a search for a step's saddles with the learned potential PET-MAD, 2 runs (72 to 77 atoms): 575 to 1,862 s each on 16 vCPUs (AMD EPYC, Intel Xeon).", "a search for a fragment's poses among spectators with the learned potential PET-MAD (77 atoms): 210 s on 16 vCPUs (AMD EPYC).", "rev-vdW-DF2 search for a saddle and its ends in our DFT code, with the learned potential PET-MAD choosing the steps (77 atoms): 1,410 s on 16 vCPUs (Intel Xeon).", "r²SCAN+rVV10 single point on a slab in our DFT code, with a search for lower electronic states, 2 runs (69 to 77 atoms): 225 to 242 s each on 16 vCPUs (AMD EPYC, Intel Xeon).", "optB88-vdW single point on a slab in our DFT code, with a search for lower electronic states, 2 runs (69 to 77 atoms): 69 to 112 s each on 16 vCPUs (Intel Xeon).", "RPBE single point on a slab in our DFT code, with a search for lower electronic states, 2 runs (69 to 77 atoms): 37 to 99 s each on 16 vCPUs (AMD EPYC).", "rev-vdW-DF2 force constants of an adsorbate by finite differences in our DFT code, 2 runs (77 atoms): 354 to 493 s each on 16 vCPUs (AMD EPYC)."]}